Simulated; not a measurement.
{"formula": "ScZr4TiSi4", "space_group": "P4/m", "property": "relaxed structure and formation energy", "method": {"name": "r²SCAN", "program": "dft", "known_error": "On alloys and other crystals with few anions or none in our tests, it missed measured formation enthalpies by 0.05 eV per atom and volumes by 1.5% on average. Its competing phases and elements may have used any of our builds. Put on one zero, their energies agreed within 0.13 meV per atom in nine of ten, but about one magnetic run in fifty ended in another state."}, "notes": ["A learned potential took the relaxation's first steps, and DFT finished it. No distortion of lower symmetry was looked for, except any that an order of spins or orbitals brings, so the crystal may be unstable against one.", "The hull is built from a list of measured and predicted phases of these elements, in the same method. Most of those were relaxed by a learned potential and then loosely by DFT, which in a few left the potential's cell as it was.", "In our tests the cohesive energies of 22 transition metals missed by 0.4 eV per atom on average, and a compound carries its elements' errors in proportion.", "The states at the Fermi level are averaged over about 0.1 eV.", "Our list of phases has no other structure of this formula, so none was compared.", "r²SCAN can give a metal moments that are too large, or that the real one lacks, and can choose the wrong order."], "values": {"formation_energy_eV_per_atom": -0.881, "energy_above_hull_meV_per_atom": 28, "cohesive_energy_eV_per_atom": 5.9, "band_gap_eV": 0.0, "states_at_fermi_level_per_eV_per_atom": 0.56, "unenhanced_sommerfeld_coefficient_mJ_per_K2_per_mol_of_atoms": 1.31, "density_g_per_cm3": 5.18, "volume_Å3_per_atom": 18.27, "magnetic_order": "ferrimagnetic", "kind_of_order_is_decided_in_this_method": true, "net_moment_μB_per_formula_unit": 1.21, "dimensions_of_bonding": 3, "is_polar": false, "nearest_neighbours_Å": {"Si–Si": 2.45, "Ti–Si": 2.74, "Zr–Si": 2.75, "Sc–Si": 2.78}, "neighbours": {"Sc": "4 Si at 2.78 Å and 8 Zr at 3.23 Å [distorted cuboctahedron]", "Zr": "6 Si (2 at 2.75, 2 at 2.78 and 2 at 2.85 Å), 2 Ti at 3.15 Å, 2 Sc at 3.23 Å and 7 Zr at 3.41 to 3.76 Å", "Ti": "4 Si at 2.74 Å and 8 Zr at 3.15 Å [distorted cuboctahedron]", "Si": "1 Si at 2.45 Å, 1 Ti at 2.74 Å, 6 Zr (2 at 2.75, 2 at 2.78 and 2 at 2.85 Å) and 1 Sc at 2.78 Å"}, "shortest_distances_of_other_pairs_Å": {"Sc–Sc": 3.76, "Ti–Ti": 3.76}, "lowest_mixture_of_other_formulas": [{"formula": "Zr3Si2", "space_group": "P4/mbm", "share_of_atoms": 0.5, "formation_energy_eV_per_atom": -0.928, "structure_is_from": "the Materials Project"}, {"formula": "Zr2Ti3Si4", "space_group": "P2_1/c", "share_of_atoms": 0.18, "formation_energy_eV_per_atom": -0.961, "structure_is_from": "Alexandria"}, {"formula": "Sc5Si3", "space_group": "P6_3/mcm", "share_of_atoms": 0.16, "formation_energy_eV_per_atom": -0.81, "structure_is_from": "the Materials Project"}, {"formula": "Zr3Ti2Si3", "space_group": "P6_3/mcm", "share_of_atoms": 0.16, "formation_energy_eV_per_atom": -0.894, "structure_is_from": "the Materials Project"}], "energy_above_that_mixture_meV_per_atom": 28}, "structure": {"cell": {"a": 6.974, "c": 3.757}, "sites": [["Sc", "1a", 0, 0, 0], ["Zr", "4k", 0.1776, 0.3323, 0.5], ["Ti", "1c", 0.5, 0.5, 0], ["Si", "4j", 0.1263, 0.6224, 0]], "relaxed_in": "r²SCAN", "before_relaxation": {"source": "a calculated one, made by putting other elements into a structure from the Materials Project or the Crystallography Open Database and relaxing it with the learned potential PET-OMat", "space_group": "P4/m", "cell": {"a": 6.969, "c": 3.767}, "sites": [["Sc", "1a", 0, 0, 0], ["Zr", "4k", 0.1785, 0.3306, 0.5], ["Ti", "1c", 0.5, 0.5, 0], ["Si", "4j", 0.1273, 0.6215, 0]]}}, "notes_on_the_results": {"notes": ["The formation energy is relative to hcp Sc (ferromagnetic in r²SCAN, unlike the real metal; the moments lower that metal by about 40 meV per Sc atom), ω-Zr (lower in r²SCAN than its usual form), ω-Ti (lower in r²SCAN than its usual form) and diamond Si."]}, "run_times": {"relaxation_and_ground_state": ["r²SCAN single point, 6 runs (10 atoms): from 9 s (180 k-points, light settings) to 22 s (256 k-points, spin-polarised, light settings) on 4 vCPUs (AMD EPYC), summing to 90 s.", "r²SCAN single point, 12 runs (spin-polarised): from 13 s (20 atoms, 96 k-points, light settings) to 60 s (40 atoms, 64 k-points, light settings) on 16 vCPUs (AMD EPYC), summing to 5.1 min.", "r²SCAN relaxation, 3 runs (spin-polarised, 4 steps): from 13 s (10 atoms, 216 k-points) to 50 s (20 atoms, 256 k-points) on 16 vCPUs (AMD EPYC), summing to 1.7 min.", "r²SCAN single point (20 atoms, 90 k-points, spin-polarised, light settings): 53 s on 16 vCPUs (AMD EPYC).", "r²SCAN single point with band energies (20 atoms, 256 k-points, bands at 191 k-points, spin-polarised): 1.8 min on 16 vCPUs (AMD EPYC).", "Together these used 2.6 vCPU-hours."]}}